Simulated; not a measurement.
{"material": "amorphous Ta₅₈Si₁₉Ti₁₆Hf₇ oxide", "nominal_atomic_percent": {"Hf": 2.13, "O": 69.6, "Si": 5.78, "Ta": 17.63, "Ti": 4.86}, "how_its_cells_were_made": "The learned potential PET-MAD-S 1.6 cooled 6 melts of about 102 atoms (starting temperature 3900 to 4500 K) at 86 to 99 K/ps, with its pressure corrected to DFT's, to 45% of their starting temperature, and then to 300 K in a few ps. VASP, in r²SCAN+rVV10 without spin, then relaxed each glass's atoms and volume at 0 K. Springs kept the hot anions from pairing. So fast a quench leaves more disorder than a real glass has, and the composition may really crystallise or unmix.", "cell": "Number 4 of 6. One cell's values scatter about the glass's.", "atoms_in_the_cell": {"Hf": 2, "O": 71, "Si": 6, "Ta": 18, "Ti": 5}, "structure": {"method": "A learned potential's quench, last relaxed in r²SCAN+rVV10 by our DFT code.", "cubic_cell_side_angstrom": 11.194, "positions_angstrom": {"Hf": [[3.06, 6.14, 5.52], [10.87, 2.68, 9.24]], "O": [[6.97, 8.6, 0.43], [10.82, 0.79, 2.14], [0.43, 3.08, 5.94], [7.24, 7.53, 3.88], [2.51, 6.59, 9.31], [9.6, 9.32, 7.84], [4.65, 2.39, 10.01], [0.36, 10.56, 9.95], [9.04, 7.73, 2.04], [0.61, 8.13, 8.87], [1.5, 7.55, 0.52], [10.59, 0.46, 6.6], [1.39, 1.63, 3.62], [7.92, 9.96, 2.72], [6.58, 0.78, 9.05], [6.38, 0.15, 4.79], [9.85, 8.17, 10.87], [0.09, 10.64, 4.43], [5.18, 9.33, 3.47], [3.74, 10.32, 5.36], [4.24, 7.67, 0.42], [11.07, 8.37, 5.69], [5.76, 2.9, 5.98], [10.15, 6.09, 9.59], [1.6, 6.68, 7.01], [3.4, 3.96, 6.84], [9.13, 2.97, 1.78], [9.53, 6.27, 4.25], [1.22, 5.78, 4.71], [6.04, 7.9, 8.97], [0.81, 1.8, 10.93], [9.43, 1.34, 9.4], [2.87, 0.32, 10.05], [8.32, 0.35, 0.98], [9.59, 1.73, 4.29], [5.21, 5.6, 6.19], [8.58, 9.81, 5.3], [7.59, 6.25, 7.39], [6.03, 3.85, 3.42], [0.59, 3.64, 1.74], [3.12, 2.59, 1.57], [5.54, 4.03, 1.06], [3.95, 7.53, 7.14], [10.59, 5.83, 1.33], [2.15, 1.18, 6.05], [2.55, 9.88, 3.12], [4.13, 0.45, 7.6], [1.29, 1.8, 8.39], [4.32, 1.98, 3.64], [9.29, 3.66, 8.16], [8.6, 10.19, 10.24], [1.25, 5.13, 10.77], [10.35, 5.95, 7.19], [7.21, 2.63, 11.14], [3.23, 5.25, 1.6], [7.88, 5.36, 2.33], [3.35, 7.77, 4.52], [3.7, 9.04, 9.37], [4.43, 5.27, 10.35], [5.72, 4.05, 8.26], [0.46, 8.29, 2.94], [10.27, 3.79, 10.74], [3.57, 4.68, 4.14], [7.41, 5.05, 9.99], [1.7, 11.17, 1.12], [5.32, 10.57, 10.75], [10.51, 9.71, 1.37], [0.91, 4.22, 8.27], [6.31, 8.61, 6.08], [2.07, 9.95, 7.26], [7.22, 1.87, 2.86]], "Si": [[1.41, 0.29, 10.71], [8.4, 6.7, 3.12], [5.03, 4.08, 6.81], [3.69, 9.3, 4.1], [3.0, 11.09, 6.55], [0.03, 4.58, 0.55]], "Ta": [[7.95, 0.87, 10.32], [6.96, 9.45, 4.23], [10.95, 7.68, 1.25], [5.96, 1.9, 4.38], [10.94, 6.56, 5.48], [4.17, 3.85, 2.64], [2.95, 6.26, 0.08], [1.38, 1.96, 1.79], [0.71, 10.18, 2.72], [2.51, 8.33, 8.18], [5.95, 7.25, 7.17], [5.42, 8.69, 10.6], [0.03, 1.41, 5.1], [5.76, 4.0, 10.19], [4.62, 0.63, 9.43], [0.68, 6.04, 8.72], [7.3, 3.61, 1.88], [8.73, 5.31, 8.62]], "Ti": [[10.09, 9.9, 6.17], [1.83, 2.85, 7.08], [10.29, 9.33, 9.49], [9.13, 1.33, 2.46], [8.55, 9.5, 0.96]]}}, "density": {"method": "The volume that VASP's r²SCAN+rVV10 gave after the learned potential's quench.", "known_error": "It was 4% from the measured density (root mean square) in 45 oxide glasses and dense films.", "g_per_cm3": 6.11}, "thermal_conductivity": {"method": "Calculated by the harmonic theory of Allen and Feldman, in r²SCAN+rVV10 without spin, by our plane-wave PAW DFT code. That relaxed the cell's atoms again at its volume, to 0.003 eV/Å, and found its force constants by perturbation theory, at 500 eV and Γ. They were interpolated to 4×4×4 wavevectors, with the long-ranged forces of the Born charges. A mode's diffusivity sums its couplings to the others by the heat flux, and we gave that sum's delta function a Gaussian's standard deviation of 1.2 meV, which is four spacings of the lower half of the modes. The modes have Bose–Einstein statistics, and the structure is frozen at every temperature. Anharmonicity, the long free paths of sound waves, any electrons' heat and a film's interfaces are left out.", "known_error": "It usually reads low, and it failed its check on films. For about 55 bulk oxide glasses at room temperature, it gave a median 0.8 of the measured value, and 0.65 to 1.1 for eight in ten. About a quarter of those were measured as diffusivities, which we multiplied by our own heat capacities. For 19 oxide and nitride films the median was 0.8 too, but that range was 0.5 to 1.6, and it predicted the changes between one laboratory's films no better than assuming none. In–Zn and In–Ga–Zn oxides read 0.45 to 0.75, and no oxide of Hf or Zr could be checked. Other temperatures are nearly unchecked, and the cold values can be much lower still, as Si₃N₄'s was at 100 K.", "at_300_k_w_per_m_k": 0.669, "along_x_y_and_z_at_300_k_w_per_m_k": [0.706, 0.653, 0.648], "by_temperature_w_per_m_k": {"100 K": 0.344, "150 K": 0.466, "200 K": 0.554, "250 K": 0.619, "300 K": 0.669, "400 K": 0.736, "500 K": 0.777, "600 K": 0.803}}, "dielectric_response": {"method": "Perturbation theory in r²SCAN+rVV10 by our DFT code, on a shifted 2×2×2 mesh, with the ions' part from the harmonic modes at Γ. One soft mode can dominate that part in a cell.", "known_error": "These weren't themselves checked against measurements. In 356 oxide cells both constants were a median 2% above those of a method in VASP, whose static constant erred by about 25% against measured oxides. That one was 1.6 to 1.8 times too high for five of nine films with much La or Zr, and only 0.4 to 0.6 of the four highest measured constants, those of Nb₂O₅, SrTa₂O₆, LaLuO₃ and a bismuth borate.", "electronic_dielectric_constant": 3.93, "static_dielectric_constant": 16.9, "mean_born_charges_e": {"Hf": 5.23, "O": -2.34, "Si": 4.09, "Ta": 5.89, "Ti": 5.02}}, "run_times": ["r²SCAN+rVV10 relaxation, perturbation theory with a field and Allen–Feldman sums in our DFT code (102 atoms): 595 s on 16 vCPUs (AMD EPYC)."]}